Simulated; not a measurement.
{"property": "adsorption energy", "adsorbate": "CF2", "adsorbate_name": "difluorocarbene", "adsorbate_formula": "CF2", "surface": "bare Ir(111)", "series": ["Adsorption of CFx on bare Ir(111), changing the number of F", "Adsorption of CF2 on the close-packed faces of bare metals, changing the metal"], "definition": "The energy of the slab with one adsorbate, less those of the relaxed clean slab and the free adsorbate, so that a negative one means binding. It has no zero-point, thermal or spin–orbit term.", "method": "Plane-wave PAW DFT, with a dipole correction and Gaussian smearing of 0.2 eV, extrapolated to none. r²SCAN+rVV10 relaxed the slabs at a cutoff of 570 eV with a shifted 2×2 mesh, and their energies are single points with a shifted 3×3 mesh. rev-vdW-DF2 and vdW-DF2 each relaxed the lowest structure and its references again, with no search of its own (so a looser form may be lower in it) and with the slab scaled to its own lattice, at 510 eV (570 for vdW-DF2). The free adsorbate is in a box, at Γ with 0.01 eV of smearing. The DFT code's cutoffs are the middle of a smooth edge, and its single points have its search for lower electronic states. The slab's runs have no spin.", "slab": "The slab was cut from the bulk crystal, with 4 atomic layers. The lowest 2 are held at the bulk's places. Its cell has 64 Ir, and one adsorbate on one side, which is 0.98 per nm².", "search": "The learned potential PET-MAD with D3 and another learned potential proposed poses from 208 starts and 24 further moves. DFT took a few steps in 8 trials, and went on to relax 3. The search was for the whole molecule, and didn't look for its reactions, whose products may lie much lower. Starts were put in contact, so a barrier may lie between the gas and a structure here.", "known_errors": "Against 21 measured energies of atoms, CH₃, CO and NO on late transition metals, most at a higher coverage than ours, r²SCAN+rVV10 failed our check. It missed them by 0.55 eV on average (23% of their mean), always binding too strongly, and changes between like cases by 0.14 eV (38%). The other methods' errors in the energies were 20% in rev-vdW-DF2, 8% in vdW-DF2 and 8% in RPBE. For CO and NO alone r²SCAN+rVV10's error was 51%, and it put CO on another site on 4 of 5 metals where it is measured on top. None of those adsorbates had F. Against the RPA on its own structures, on Cu, Ru, Mo and TiN, r²SCAN+rVV10 bound molecules more strongly by 0.42 eV on average (44%, in 38 cases), and atoms and radicals by 0.45 eV (12%, in 17). rev-vdW-DF2 did so by 21% and 13%. In 70 random cases, two searches that were at least as thorough as this one differed by over 0.05 eV in five (by up to 1.2 eV, or about 50%), and in a sixth only one of them found a minimum with the molecule whole. So a lower structure is missed in a few per cent or more. In 25 cases, 1.3 to 2 times the area moved the energy by 0.02 eV on average (1%), and 0.19 at most. On ten metallic faces two more held layers moved CO's and O's energies by 0.06 eV on average (2%), and by 0.13 at most. ", "adsorption_energy_eV": {"r²SCAN+rVV10": -2.96, "rev-vdW-DF2": -2.67, "vdW-DF2": -2.08}, "agreement": "The 3 functionals agree on the sign. They span 0.88 eV, or 30% of r²SCAN+rVV10's value.", "in_r²SCAN+rVV10": {"geometry": {"about": "A bond here is a distance within 0.4 Å of the sum of two covalent radii, or 0.3 Å with H.", "binding": "Its C is bonded to 2 Ir of the surface.", "bonds_to_the_surface": {"adsorbate C (which had bonds to 2 F) to surface Ir": {"ang": [2.06, 2.06], "bond_index_ICOBI": [0.66, 0.66]}}, "height_of_its_lowest_C_over_the_outermost_Ir_ang": 1.67, "its_most_changed_bonds_free_and_adsorbed_ang": {"C–F": [[1.305, 1.358], [1.305, 1.354]]}, "angles_free_and_adsorbed_deg": {"at its bonded C": [[104.5], [103.9]]}, "largest_move_in_the_slab_but_for_H_ang": {"Ir": 0.13}, "shortest_distance_to_its_periodic_images_ang": 9.05}, "parts_of_the_energy_eV": {"straining_the_slab": 0.24, "straining_the_adsorbate": 0.11, "joining_the_two_in_those_shapes": -3.31}, "rVV10's_term_within_the_whole_eV": -0.25, "bader_charges_e": {"net_on_the_adsorbate's_atoms": -0.33, "at_its_closest_bonds_before_and_after": {"adsorbate C (which had bonds to 2 F)": [1.37, 1.0], "surface Ir": [-0.07, 0.05]}}, "dipole_of_the_free_adsorbate_debye": 0.68, "work_function_clean_and_covered_eV": [5.63, 5.78], "d_band_centre_of_the_clean_site_from_the_fermi_level_eV": {"Ir": -2.32}, "vibrations": {"about": "Harmonic and unscaled. The slab is fixed. Modes against the surface are rough, and those under 100 cm⁻¹ aren't listed.", "free_per_cm": [1214, 1086, 669], "adsorbed_per_cm": [1042, 992, 616, 479, 300, 294, 169, 166], "change_of_zero_point_energy_on_adsorption_eV": 0.07}, "other_relaxed_structures": [{"binding": "Its C is bonded to 1 Ir of the surface.", "closest_bonds": ["adsorbate C (which had bonds to 2 F) to surface Ir, 1.86 Å"], "energy_from_the_same_zero_eV": -2.93}], "structure": {"about": "In Å, from the slab's nearest atom, with z along the outward normal.", "cell_ang": [[10.844, 0.0, 0.0], [-5.422, 9.391, 0.0], [0.0, 0.0, 24.0]], "adsorbate": ["C 0.69 -1.16 1.55", "F -0.23 -1.69 2.39", "F 1.62 -0.63 2.38"], "nearest_atoms_of_the_slab": ["Ir 0.00 0.00 0.00", "Ir 1.34 -2.34 0.00", "Ir 2.76 0.03 -0.16", "Ir -1.42 -2.37 -0.15", "Ir 4.07 -2.35 -0.13", "Ir 1.35 2.36 -0.13", "Ir 0.00 -1.56 -2.29", "Ir -2.72 0.00 -0.14", "Ir -0.01 -4.69 -0.14", "Ir 1.34 0.77 -2.30"]}}, "as_the_other_functionals_relaxed_it": {"rev-vdW-DF2": {"lattice_longer_by_percent": 0.6, "bond_from_its_C_to_Ir_ang": 2.07}, "vdW-DF2": {"lattice_longer_by_percent": 4.0, "bond_from_its_C_to_Ir_ang": 2.1}}, "orbital_levels_from_the_vacuum_eV": {"about": "An empty level within 1.2 eV of the vacuum is left out.", "r²SCAN+rVV10": {"free_adsorbate": {"highest_filled": -7.59, "lowest_empty": -3.33}}}, "runs_below": "They are those on the slab with its adsorbate, and any that ran out of memory. The references' had like inputs, and are left out with their warnings. The first steps were stopped after six on purpose, which the DFT code can call a failure.", "run_times": ["relaxations with a learned potential, and not DFT (67 atoms): 21 s on one shared H100.", "search for poses with the learned potential PET-MAD-S 1.6.0 and D3 (67 atoms): 345 s on 16 vCPUs (AMD EPYC).", "r²SCAN+rVV10 first steps from several poses in the DFT code, 2 runs (67 atoms): 813 to 829 s each on 8 vCPUs (AMD EPYC).", "r²SCAN+rVV10 relaxation (67 atoms): 201 s on 8 vCPUs (AMD EPYC).", "r²SCAN+rVV10 forces at displaced structures, for vibrations, in the DFT code (67 atoms): 1,012 s on 8 vCPUs (AMD EPYC).", "r²SCAN+rVV10 single point, 2 runs (67 atoms): 382 to 937 s each on 8 vCPUs (AMD EPYC).", "rev-vdW-DF2 relaxation (67 atoms): 130 s on 8 vCPUs (AMD EPYC).", "rev-vdW-DF2 single point (67 atoms): 126 s on 8 vCPUs (AMD EPYC).", "vdW-DF2 relaxation (67 atoms): 209 s on 8 vCPUs (Intel Xeon).", "vdW-DF2 single point (67 atoms): 81 s on 8 vCPUs (AMD EPYC)."]}